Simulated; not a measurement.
{"step": "HCN* → CH* + N*", "face": "NiAl(100)", "about": "Part of a network of reactions for the thermal atomic layer deposition of NiAl on itself. The slab was cut from the crystal at rev-vdW-DF2's lattice (a = 2.881 Å), and is 8.6 Å thick, with its lowest 57% of atoms held and Al outermost. In rev-vdW-DF2 its surface energy is 26% above that of the lowest face that was tried, (110), at chemical potentials midway between those of the film's equilibria with its two neighbouring solids. In rev-vdW-DF2's tests of this slab with Cl, CO and an adatom, a finer k-mesh than the energies' moved an energy of adsorption by up to 0.02 eV (1.4%), a wider cell (where the site was the same) by 0.007 eV (0.4%), and more held layers by 0.03 eV (1.9%), where the percentages are of those energies' mean size.", "method": "Plane-wave PAW DFT in our DFT code. rev-vdW-DF2 made the structures and vibrations, from starts that learned potentials proposed, and r²SCAN+rVV10, optB88-vdW and RPBE are single points on those structures. optB88-vdW is close kin to rev-vdW-DF2, so their agreement shows little, and RPBE has no dispersion, so it binds large fragments too weakly. A star marks what is adsorbed. Each fragment is alone in its cell on a clean face, where a film that grows is crowded and rough. Energies are electronic, with no zero-point energy unless they say so. The slab is Al48Ni36, with its lowest 48 atoms held, in a cell of 1.00 nm² by 25 Å, with a dipole correction. Its k-mesh is 2×2 shifted for structures and 3×3 shifted for energies, which are extrapolated from a Gaussian smearing of 0.2 eV. Each energy had a search for lower electronic states. rev-vdW-DF2's also tested for a magnet, and the other methods have spin only where it found one. Wavenumbers are with the slab held still, so by the reduced mass the stretch of a bond to one of its atoms is too low, by up to about half where that atom is much the lighter. Reactants and products are each at their lowest found, and apart, from runs that aren't among those timed here. Free molecules and solids were relaxed in rev-vdW-DF2 too, in cells and meshes of their own, and each method has one cutoff for them and the slab. Atoms count as bonded within 1.22 times the sum of their covalent radii plus 0.1 Å, and hollows of different stacking aren't told apart.", "search": "The learned potential PET-MAD began 18 scans and 40 guesses with the bonds half made, and refined the lowest, which it also tried at 24 other places. Another learned potential climbed from 32 copies of the lowest tops. DFT tried 1 of the lowest paths, and a lower one may exist. Moves between sites and conformers are taken to be faster than the step. One calculator jumped between all these structures, which is the likely cause of any warning on its trajectory's energy.", "known_errors": ["Against 15 barriers of small molecules on Ru, Rh, Ir and NiAl, derived from measurements (three are those of functionals that match molecular beams, one of them RPBE), the mean absolute error was 0.41 eV (46% of the mean size) in rev-vdW-DF2, 0.50 (55%) in r²SCAN+rVV10, 0.35 (39%) in optB88-vdW and 0.16 (18%) in RPBE. On average rev-vdW-DF2 put the 7 from the gas 0.56 eV (77%) too low, the 5 splittings on the surface 0.29 eV (31%) too low and the 3 recombinations 0.28 eV (22%) too high. In rev-vdW-DF2, 29 differences between them of over 0.2 eV (0.87 on average) were 58% off, and 86% had the right sign. So rev-vdW-DF2 missed our pass mark (0.2 eV and 25%, with differences under 50% off and 85% right in sign). RPBE met it. Trends between faces are barely tested. No measured case had a halogen, a precursor or a large ligand, or was on Mo or a silicide.", "A random 162 steps were searched again on PET-MAD alone, about three times as hard and from another seed. In rev-vdW-DF2 its top was over 0.1 eV lower (about 14% of a typical barrier) in 24, and that much higher in 11. Only 10 of the lower ones were converged saddles that lead to the products, and those were at most 0.5 eV lower.", "As a test of the program alone, VASP made r²SCAN+rVV10 single points on the same structures for 1099 steps of smaller fragments without spin. Its barriers differed from our DFT code's by a mean 0.004 eV (0.6% of their mean size), and by at most 0.03."], "outcome": "The top is a saddle that was converged on DFT's forces, with a negative curvature along its mode. DFT relaxations from its two sides gave the structures before and after it. Those could stop at 0.05 eV/Å, so either may be a shelf and no true minimum.", "top_above_the_reactants_eV": {"rev-vdW-DF2": 1.35, "r²SCAN+rVV10": 1.37, "optB88-vdW": 1.32, "RPBE": 1.36, "range": "0.05 eV, 4% of their mean size (0.05 eV without RPBE)"}, "top_above_the_free_molecule_eV": {"rev-vdW-DF2": -1.1, "r²SCAN+rVV10": -1.2, "optB88-vdW": -1.2, "RPBE": -0.35, "range": "0.85 eV, 88% of their mean size (0.10 eV without RPBE)", "signs": "agree"}, "reaction_energy_eV": {"rev-vdW-DF2": -0.78, "r²SCAN+rVV10": -0.97, "optB88-vdW": -0.81, "RPBE": -0.83, "range": "0.19 eV, 22% of their mean size (0.19 eV without RPBE)", "signs": "agree"}, "rates": {"about": "By transition-state theory, at kT/h over the highest in free energy of the top and the two sides, with no tunnelling, diffusion or count of equivalent paths. Where two fragments meet, a constant is per site, and is to be multiplied by both coverages. The adsorbate's atoms vibrate harmonically on a rigid slab, with imaginary modes and those under 50 cm⁻¹ raised to that, which understates the entropy of what is loosely bound.", "°C": [200, 300, 400], "forward": {"rev-vdW-DF2_zero_point_change_to_the_top_eV": -0.07, "rev-vdW-DF2_prefactor_over_the_top_at_300_°C_per_s": "1.0e+13", "log10_rate_constant_per_s": {"rev-vdW-DF2": [-0.7, 1.8, 3.5], "r²SCAN+rVV10": [-0.8, 1.6, 3.4], "optB88-vdW": [-0.4, 2.0, 3.7], "RPBE": [-0.8, 1.6, 3.4], "range": [0.4, 0.4, 0.3], "range_without_RPBE": [0.4, 0.4, 0.3]}}, "backward": {"rev-vdW-DF2_zero_point_change_to_the_top_eV": -0.01, "rev-vdW-DF2_prefactor_over_the_top_at_300_°C_per_s": "6.0e+12", "log10_rate_constant_per_s": {"rev-vdW-DF2": [-9.9, -5.9, -3.1], "r²SCAN+rVV10": [-12.0, -7.7, -4.6], "optB88-vdW": [-9.9, -5.9, -3.1], "RPBE": [-10.5, -6.4, -3.6], "range": [2.1, 1.8, 1.5], "range_without_RPBE": [2.1, 1.8, 1.5]}}, "from_the_gas": {"about": "Of an ideal gas that is trapped at every collision, and then either leaves or takes this step, on 15 sites a nm².", "collisions_per_site_and_s_at_10_Pa": [16000.0, 14000.0, 13000.0], "log10_chance_per_collision": {"rev-vdW-DF2": [0.0, 0.0, 0.0], "r²SCAN+rVV10": [0.0, 0.0, 0.0], "optB88-vdW": [0.0, 0.0, 0.0], "RPBE": [-0.4, -0.9, -1.3], "range": [0.4, 0.9, 1.3], "range_without_RPBE": [0.0, 0.0, 0.0]}}}, "in_rev-vdW-DF2": {"apart": {"HCN*": "C to 2 Al; N to 2 Al", "CH*": "C to 4 Al", "N*": "N to 4 Al and 1 Ni"}, "along_the_path": {"before": {"eV_against_the_top_on_the_structures_mesh": -1.33, "parting_C1–N3_Å": 1.48, "bonded": "C to 2 Al; N to 2 Al"}, "top": {"eV_against_the_top_on_the_structures_mesh": 0.0, "parting_C1–N3_Å": 2.27, "bonded": "C to 2 Al; N to 4 Al and 1 Ni"}, "after": {"eV_against_the_top_on_the_structures_mesh": -1.81, "parting_C1–N3_Å": 3.05, "bonded": "C to 4 Al; N to 4 Al and 1 Ni"}}, "at_the_top": {"bonds_to_the_slab_Å": {"C1–Al(s)": [1.95, 1.95], "N3–Al(s)": [1.88, 1.88, 2.37, 2.38], "N3–Ni(s)": [2.18]}, "own_bonds_Å": {"C1–H2": 1.1}, "bader_charge_e": -3.18, "bader_charges_e": {"C1": -1.32, "H2": 0.06, "N3": -1.91}, "work_function_eV": {"clean": 4.22, "with_it": 4.23}, "d_band_centre_of_the_bonded_atoms_when_clean_eV": -1.98, "largest_move_of_a_slab_atom_Å": 0.19, "wavenumbers_cm-1": "321i 250 419 502 534 546 657 731 3036", "structure_Å": "C1 0.00 0.00 1.41; H2 0.03 -0.02 2.51; N3 -1.76 1.18 0.59; Al(s) 0.55 1.31 0.07; Al(s) -0.99 -1.01 0.07; Ni(s) -1.39 0.93 -1.53; Al(s) -1.83 2.95 -0.01; Al(s) -3.42 0.56 -0.01"}}, "notes": ["No barrier was sought between the gas and its adsorbed state."], "run_times": ["a search for a fragment's poses with the learned potential PET-MAD (87 atoms): 126 s on 16 vCPUs (AMD EPYC).", "a search for a step's saddles with the learned potential PET-MAD (87 atoms): 564 s on 16 vCPUs (AMD EPYC).", "rev-vdW-DF2 search for a saddle and its ends in our DFT code, with the learned potential PET-MAD choosing the steps (87 atoms): 486 s on 16 vCPUs (Intel Xeon).", "rev-vdW-DF2 relaxation of a slab in our DFT code (84 atoms): 53 s on 16 vCPUs (Intel Xeon).", "rev-vdW-DF2 single point on a slab in our DFT code, with a search for lower electronic states, 3 runs (84 to 87 atoms): 25 to 516 s each on 16 vCPUs (AMD EPYC, Intel Xeon).", "r²SCAN+rVV10 single point on a slab in our DFT code, with a search for lower electronic states, 2 runs (84 to 87 atoms): 88 to 214 s each on 16 vCPUs (AMD EPYC, Intel Xeon).", "optB88-vdW single point on a slab in our DFT code, with a search for lower electronic states, 2 runs (84 to 87 atoms): 37 to 73 s each on 16 vCPUs (AMD EPYC).", "RPBE single point on a slab in our DFT code, with a search for lower electronic states, 2 runs (84 to 87 atoms): 58 to 76 s each on 16 vCPUs (Intel Xeon).", "searches for saddles and their ends with a learned potential, and not DFT (87 atoms): 32 s on one shared H100.", "rev-vdW-DF2 force constants of an adsorbate by finite differences in our DFT code (87 atoms): 315 s on 16 vCPUs (Intel Xeon)."]}